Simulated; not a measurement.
{"formula": "Cs7Au5O2", "space_group": "Immm", "property": "band gap under pressure", "method": {"name": "r²SCAN, from cells of slightly less and more volume with the shape and atoms relaxed, at 0 K", "program": "dft", "known_error": "In our tests of r²SCAN on nine mostly stiff crystals without moments, the gap's dE/d ln V was on average 1.0 eV from the measured one and its dE/dP 7 meV per GPa, though a soft crystal's error per GPa can be many times that."}, "notes": ["The slopes leave out spin–orbit coupling, which can change them.", "The remaining notes are on the crystal's structure and ground state.", "In an intermetallic compound, boride, carbide or silicide of a transition metal, the gap in r²SCAN can be too wide as well as too narrow.", "With spin–orbit coupling a gap in r²SCAN is usually too narrow, so it needn't be nearer the real one than the gap without."], "caution": "Some of these results are doubtful; see the notes after them.", "values": {"gap_slope_with_pressure_meV_per_GPa": 42.0, "gap_slope_with_log_volume_eV": -0.67, "least_direct_gap_slope_with_log_volume_eV": -0.72, "hydrostatic_bulk_modulus_GPa": 16.0}, "structure": {"cell": {"a": 6.03, "b": 9.663, "c": 17.235}, "sites": [["Cs", "2a", 0, 0, 0], ["Cs", "4h", 0, 0.2093, 0.5], ["Cs", "8l", 0, 0.2801, 0.1687], ["Au", "2d", 0.5, 0, 0.5], ["Au", "4i", 0, 0, 0.3133], ["Au", "4j", 0.5, 0, 0.1467], ["O", "4g", 0, 0.2918, 0]], "relaxed_in": "r²SCAN", "starting_structure": "a measured one from the Crystallography Open Database"}, "ground_state": {"method": "r²SCAN", "program": "dft", "energy_above_hull_meV_per_atom": 0, "band_gap_eV": 1.06, "band_gap_with_spin_orbit_eV": 0.96, "magnetic_order": "none"}, "notes_on_the_results": {"notes": ["With 2% less and more volume (steps of 0.02 in ln V), and the shape and atoms relaxed, the pressure changes by +0.34 and −0.30 GPa, which is a bulk modulus of 16.0 GPa. Each 1% of volume changes a by 0.36%, b by 0.19% and c by 0.45%.", "The r²SCAN gap changes by +14 meV when squeezed and by −13 meV when stretched, so dE/d ln V is −0.67 eV and dE/dP is 42.0 meV per GPa.", "The least direct gap changes by +15 meV when squeezed and by −14 meV when stretched, so its dE/d ln V is −0.72 eV and its dE/dP is 45.1 meV per GPa.", "A slope of under 1 eV in the volume is within the method's error, so even its sign is unsure."]}, "run_times": {"this_property": ["r²SCAN relaxation in a fixed cell, 6 runs (14 atoms, 96 k-points): from 11 s (1 step) to 20 s (4 steps) on 16 vCPUs (AMD EPYC), summing to 1.7 min.", "r²SCAN single point with band energies, 3 runs (14 atoms, 24 k-points, bands at 41 k-points): 12 to 14 s each on 16 vCPUs (AMD EPYC), summing to 39 s.", "Together these used 37 vCPU-minutes."]}}